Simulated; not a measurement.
{"formula": "C11H20N2O4", "space_group": "P-1", "property": "electric field gradients and quadrupole couplings", "method": {"name": "r²SCAN+rVV10", "program": "dft", "known_error": "In our tests on 74 crystals, 83 quadrupole couplings of various elements lay typically 10% from the measured ones, and within 25% four times in five, though small ones can be far off."}, "notes": ["The gradients are for atoms at rest. Vzz is the tensor's principal value of largest size. A coupling is the size of eQVzz/h, for the isotope's tabulated quadrupole moment Q (Stone, IAEA, INDC(NDS)-0833, 2021). A site's number counts its element's sites in the structure's order.", "Our tests had no ²H, and no ¹⁴N in a molecule. Where water or a CH₃, NH₃ or NH₄ group turns, a measured coupling is an average, and can be far smaller.", "The remaining notes are on the crystal's structure and ground state.", "In a crystal of molecules, the gap in r²SCAN+rVV10 was typically 35 to 45% narrower than by G₀W₀ in our tests."], "caution": "Some of these results are doubtful; see the notes after them.", "structure": {"cell": {"a": 6.747, "b": 7.396, "c": 12.007, "alpha": 100.71, "beta": 104.65, "gamma": 105.07}, "sites": [["C", "2i", 0.0041, 0.4233, 0.1855], ["C", "2i", 0.2081, 0.2274, 0.132], ["C", "2i", 0.2081, 0.2466, 0.4683], ["C", "2i", 0.2998, 0.7634, 0.1685], ["C", "2i", 0.2982, 0.2661, 0.6785], ["C", "2i", 0.3229, 0.5539, 0.6081], ["C", "2i", 0.3382, 0.5663, 0.1455], ["C", "2i", 0.353, 0.0758, 0.6682], ["C", "2i", 0.3739, 0.0972, 0.8675], ["C", "2i", 0.403, 0.8857, 0.299], ["C", "2i", 0.4145, 0.3879, 0.8097], ["H", "2i", 0.0083, 0.5608, 0.2391], ["H", "2i", 0.0733, 0.693, 0.7801], ["H", "2i", 0.0377, 0.2278, 0.461], ["H", "2i", 0.0955, 0.6018, 0.9078], ["H", "2i", 0.106, 0.1863, 0.0376], ["H", "2i", 0.1287, 0.7493, 0.1352], ["H", "2i", 0.136, 0.1218, 0.1751], ["H", "2i", 0.1228, 0.2296, 0.6657], ["H", "2i", 0.1577, 0.544, 0.6089], ["H", "2i", 0.2272, 0.1038, 0.4466], ["H", "2i", 0.2481, 0.3224, 0.403], ["H", "2i", 0.2726, 0.9749, 0.5796], ["H", "2i", 0.2888, 0.5102, 0.0475], ["H", "2i", 0.3091, 0.0188, 0.9256], ["H", "2i", 0.3512, 0.6159, 0.5359], ["H", "2i", 0.3664, 0.2164, 0.1329], ["H", "2i", 0.3889, 0.6985, 0.3911], ["H", "2i", 0.3727, 0.0248, 0.3053], ["H", "2i", 0.3708, 0.5194, 0.8286], ["H", "2i", 0.4379, 0.6518, 0.6917], ["O", "2i", 0.2738, 0.9799, 0.7497], ["O", "2i", 0.3178, 0.7977, 0.3791], ["O", "2i", 0.3269, 0.2722, 0.8815], ["O", "2i", 0.4022, 0.8701, 0.0971], ["N", "2i", 0.2232, 0.4214, 0.1952], ["N", "2i", 0.3516, 0.3627, 0.5883]], "relaxed_in": "r²SCAN+rVV10", "starting_structure": "a measured one from the Crystallography Open Database"}, "values": {"sites": {"C1": {"Vzz_1e21_V_per_m2": 2.46, "asymmetry": 0.28}, "C2": {"Vzz_1e21_V_per_m2": 2.2, "asymmetry": 0.1}, "C3": {"Vzz_1e21_V_per_m2": 2.59, "asymmetry": 0.17}, "C4": {"Vzz_1e21_V_per_m2": 4.13, "asymmetry": 0.17}, "C5": {"Vzz_1e21_V_per_m2": 1.82, "asymmetry": 0.14}, "C6": {"Vzz_1e21_V_per_m2": 2.52, "asymmetry": 0.18}, "C7": {"Vzz_1e21_V_per_m2": 1.68, "asymmetry": 0.32}, "C8": {"Vzz_1e21_V_per_m2": 4.03, "asymmetry": 0.21}, "C9": {"Vzz_1e21_V_per_m2": -3.77, "asymmetry": 0.01}, "C10": {"Vzz_1e21_V_per_m2": 3.15, "asymmetry": 0.17}, "C11": {"Vzz_1e21_V_per_m2": 3.97, "asymmetry": 0.28}, "H1": {"Vzz_1e21_V_per_m2": 2.76, "asymmetry": 0.06, "isotope": "2H", "quadrupole_coupling_size_MHz": 0.191, "highest_NQR_line_MHz": 0.146}, "H2": {"Vzz_1e21_V_per_m2": 2.68, "asymmetry": 0.06, "isotope": "2H", "quadrupole_coupling_size_MHz": 0.185, "highest_NQR_line_MHz": 0.142}, "H3": {"Vzz_1e21_V_per_m2": 2.65, "asymmetry": 0.06, "isotope": "2H", "quadrupole_coupling_size_MHz": 0.183, "highest_NQR_line_MHz": 0.14}, "H4": {"Vzz_1e21_V_per_m2": 2.6, "asymmetry": 0.07, "isotope": "2H", "quadrupole_coupling_size_MHz": 0.179, "highest_NQR_line_MHz": 0.138}, "H5": {"Vzz_1e21_V_per_m2": 2.59, "asymmetry": 0.07, "isotope": "2H", "quadrupole_coupling_size_MHz": 0.179, "highest_NQR_line_MHz": 0.137}, "H6": {"Vzz_1e21_V_per_m2": 2.65, "asymmetry": 0.06, "isotope": "2H", "quadrupole_coupling_size_MHz": 0.183, "highest_NQR_line_MHz": 0.14}, "H7": {"Vzz_1e21_V_per_m2": 2.74, "asymmetry": 0.05, "isotope": "2H", "quadrupole_coupling_size_MHz": 0.19, "highest_NQR_line_MHz": 0.145}, "H8": {"Vzz_1e21_V_per_m2": 2.44, "asymmetry": 0.03, "isotope": "2H", "quadrupole_coupling_size_MHz": 0.168, "highest_NQR_line_MHz": 0.128}, "H9": {"Vzz_1e21_V_per_m2": 2.62, "asymmetry": 0.06, "isotope": "2H", "quadrupole_coupling_size_MHz": 0.181, "highest_NQR_line_MHz": 0.139}, "H10": {"Vzz_1e21_V_per_m2": 2.73, "asymmetry": 0.06, "isotope": "2H", "quadrupole_coupling_size_MHz": 0.189, "highest_NQR_line_MHz": 0.145}, "H11": {"Vzz_1e21_V_per_m2": 2.66, "asymmetry": 0.06, "isotope": "2H", "quadrupole_coupling_size_MHz": 0.184, "highest_NQR_line_MHz": 0.141}, "H12": {"Vzz_1e21_V_per_m2": 2.65, "asymmetry": 0.07, "isotope": "2H", "quadrupole_coupling_size_MHz": 0.183, "highest_NQR_line_MHz": 0.141}, "H13": {"Vzz_1e21_V_per_m2": 2.47, "asymmetry": 0.04, "isotope": "2H", "quadrupole_coupling_size_MHz": 0.171, "highest_NQR_line_MHz": 0.13}, "H14": {"Vzz_1e21_V_per_m2": 2.58, "asymmetry": 0.0, "isotope": "2H", "quadrupole_coupling_size_MHz": 0.178, "highest_NQR_line_MHz": 0.134}, "H15": {"Vzz_1e21_V_per_m2": 2.83, "asymmetry": 0.06, "isotope": "2H", "quadrupole_coupling_size_MHz": 0.196, "highest_NQR_line_MHz": 0.15}, "H16": {"Vzz_1e21_V_per_m2": 2.78, "asymmetry": 0.06, "isotope": "2H", "quadrupole_coupling_size_MHz": 0.192, "highest_NQR_line_MHz": 0.147}, "H17": {"Vzz_1e21_V_per_m2": 3.11, "asymmetry": 0.22, "isotope": "2H", "quadrupole_coupling_size_MHz": 0.215, "highest_NQR_line_MHz": 0.173}, "H18": {"Vzz_1e21_V_per_m2": 2.67, "asymmetry": 0.05, "isotope": "2H", "quadrupole_coupling_size_MHz": 0.184, "highest_NQR_line_MHz": 0.141}, "H19": {"Vzz_1e21_V_per_m2": 2.71, "asymmetry": 0.06, "isotope": "2H", "quadrupole_coupling_size_MHz": 0.187, "highest_NQR_line_MHz": 0.143}, "H20": {"Vzz_1e21_V_per_m2": 2.86, "asymmetry": 0.05, "isotope": "2H", "quadrupole_coupling_size_MHz": 0.198, "highest_NQR_line_MHz": 0.151}, "O1": {"Vzz_1e21_V_per_m2": -18.2, "asymmetry": 0.88, "isotope": "17O", "quadrupole_coupling_size_MHz": 11.3, "highest_NQR_line_MHz": 3.04}, "O2": {"Vzz_1e21_V_per_m2": -16.6, "asymmetry": 0.94, "isotope": "17O", "quadrupole_coupling_size_MHz": 10.3, "highest_NQR_line_MHz": 2.74}, "O3": {"Vzz_1e21_V_per_m2": -18.3, "asymmetry": 0.89, "isotope": "17O", "quadrupole_coupling_size_MHz": 11.3, "highest_NQR_line_MHz": 3.05}, "O4": {"Vzz_1e21_V_per_m2": -18.3, "asymmetry": 0.89, "isotope": "17O", "quadrupole_coupling_size_MHz": 11.3, "highest_NQR_line_MHz": 3.05}, "N1": {"Vzz_1e21_V_per_m2": -11.7, "asymmetry": 0.08, "Vzz_axis": "at 71° to its shortest bond (to C)", "isotope": "14N", "quadrupole_coupling_size_MHz": 5.78, "highest_NQR_line_MHz": 4.45}, "N2": {"Vzz_1e21_V_per_m2": -10.6, "asymmetry": 0.08, "Vzz_axis": "at 71° to its shortest bond (to C)", "isotope": "14N", "quadrupole_coupling_size_MHz": 5.25, "highest_NQR_line_MHz": 4.04}}}, "ground_state": {"method": "r²SCAN+rVV10", "program": "dft", "energy_above_hull_meV_per_atom": 211, "magnetic_order": "none"}, "notes_on_the_results": {"notes": ["By Löwdin's projections, N1's p orbital along the axis of Vzz holds 1.69 electrons, and the two across it 1.12 each on average; N2's p orbital along the axis of Vzz holds 1.64 electrons, and the two across it 1.13 each on average. These counts move charge from anions to cations, so they compare only between sites with like neighbours, and to about 0.03 electron. In our tests such counts followed large changes of a gradient, but not always those of about 10%.", "Where the asymmetry is near 1, Vzz's sign and axis say little.", "The remaining notes are on the crystal's structure and ground state.", "Its volume ends 6% smaller than in the measured structure from which it began. The calculation leaves out thermal and zero-point expansion."]}, "run_times": {"this_property": ["r²SCAN+rVV10 single point with electric field gradients (74 atoms, 90 k-points): 26 s on 16 vCPUs (AMD EPYC).", "r²SCAN+rVV10 single point (74 atoms, 90 k-points): 32 s on 16 vCPUs (AMD EPYC).", "Together these used 15 vCPU-minutes."]}}